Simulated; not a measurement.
{"formula": "NaBeScTe3", "space_group": "Cmcm", "property": "electric field gradients and quadrupole couplings", "method": {"name": "r²SCAN+rVV10", "program": "dft", "known_error": "In our tests on 74 crystals, 83 quadrupole couplings of various elements lay typically 10% from the measured ones, and within 25% four times in five, though small ones can be far off."}, "notes": ["The gradients are for atoms at rest. Vzz is the tensor's principal value of largest size. A coupling is the size of eQVzz/h, for the isotope's tabulated quadrupole moment Q (Stone, IAEA, INDC(NDS)-0833, 2021). A site's number counts its element's sites in the structure's order.", "Spin–orbit coupling is left out, which can move the gradients at and beside Te. In our tests it moved some heavy elements' by next to nothing, and Bi's in Bi₂Se₃ by over half.", "The remaining notes are on the crystal's structure and ground state.", "Without spin–orbit coupling, a narrow gap in r²SCAN+rVV10 of a compound of Sb, Te, Hg or Tl can be too wide as well as too narrow.", "With spin–orbit coupling a gap in r²SCAN+rVV10 is usually too narrow, so it needn't be nearer the real one than the gap without."], "caution": "Some of these results are doubtful; see the notes after them.", "structure": {"cell": {"a": 4.071, "b": 14.332, "c": 11.04}, "sites": [["Na", "4c", 0, 0.2438, 0.25], ["Be", "4c", 0, 0.5316, 0.25], ["Sc", "4a", 0, 0, 0], ["Te", "4c", 0, 0.9252, 0.25], ["Te", "8f", 0, 0.367, 0.5706]], "relaxed_in": "r²SCAN+rVV10", "starting_structure": "a calculated one from the Open Quantum Materials Database"}, "values": {"sites": {"Na": {"Vzz_1e21_V_per_m2": -0.26, "asymmetry": 0.03, "Vzz_axis": "along a", "isotope": "23Na", "quadrupole_coupling_size_MHz": 0.649, "highest_NQR_line_MHz": 0.325}, "Be": {"Vzz_1e21_V_per_m2": 0.173, "asymmetry": 0.82, "isotope": "9Be", "quadrupole_coupling_size_MHz": 0.221, "highest_NQR_line_MHz": 0.122}, "Sc": {"Vzz_1e21_V_per_m2": 2.28, "asymmetry": 0.38, "isotope": "45Sc", "quadrupole_coupling_size_MHz": 12.1, "highest_NQR_line_MHz": 2.56}, "Te1": {"Vzz_1e21_V_per_m2": 10.6, "asymmetry": 0.29}, "Te2": {"Vzz_1e21_V_per_m2": 14.1, "asymmetry": 0.06}}}, "ground_state": {"method": "r²SCAN+rVV10", "program": "dft", "energy_above_hull_meV_per_atom": 61, "magnetic_order": "none"}, "notes_on_the_results": {"notes": ["Where the asymmetry is near 1, Vzz's sign and axis say little."]}, "run_times": {"this_property": ["r²SCAN+rVV10 single point with electric field gradients (12 atoms, 144 k-points): 28 s on 4 vCPUs (Intel Xeon)."]}}